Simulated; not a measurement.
{"formula": "Ir4Zn", "space_group": "I4/m", "property": "plasma frequency and Fermi velocity", "method": {"name": "r²SCAN", "program": "The DFT code and BoltzTraP2 26.3.1", "known_error": "In our tests on 28 metals, its plasma frequencies missed the measured ones by 13% in the median and were mostly too high, most of all in the magnets Fe and FeSn, at 1.7 and 2.6 times the measured."}, "notes": ["BoltzTraP2 interpolated the bands from 3162 irreducible k-points. The sums over the Fermi surface are at 300 K, without spin–orbit coupling. The plasma frequency is Drude's, unscreened. All electrons are taken to have one mean free path λ, which isn't calculated. Correlations that make electrons heavier are left out."], "structure": {"cell": {"a": 6.039, "c": 3.851}, "sites": [["Ir", "8h", 0.1958, 0.3966, 0], ["Zn", "2a", 0, 0, 0]], "relaxed_in": "r²SCAN", "starting_structure": "a calculated one from the Alexandria database"}, "values": {"plasma_frequency_eV": 3.35, "rms_fermi_velocity_1e5_m_per_s": 3.54, "resistivity_times_mean_free_path_1e-16_ohm_m2": 16.9, "lowest_plasma_frequency_eV": 3.27, "highest_plasma_frequency_eV": 3.51, "resistivity_times_mean_free_path_along_best_axis_1e-16_ohm_m2": 15.3, "resistivity_times_mean_free_path_along_worst_axis_1e-16_ohm_m2": 17.8}, "ground_state": {"method": "r²SCAN", "program": "dft", "energy_above_hull_meV_per_atom": 29, "magnetic_order": "none"}, "notes_on_the_results": {"notes": ["The plasma frequency is 3.27 eV in the ab plane and 3.51 along c, with a root mean square of 3.35. On their own k-mesh, these sums have 0.48 states per eV and atom at the Fermi level.", "The resistivity times λ is 17.8 × 10⁻¹⁶ Ω m² in the ab plane and 15.3 along c, with a harmonic mean of 16.9."]}, "run_times": {"this_property": ["r²SCAN single point with band energies, 5 runs (5 atoms, 640 k-points): from 10 s (bands at 168 k-points) to 18 s (bands at 320 k-points) on 4 vCPUs (AMD EPYC), summing to 79 s.", "r²SCAN single point with band energies, 3 runs (5 atoms, 640 k-points): from 10 s (bands at 1,581 k-points) to 11 s (bands at 1,155 k-points) on 16 vCPUs (AMD EPYC), summing to 31 s.", "BoltzTraP2, band interpolation and Boltzmann transport, 4 runs (5 atoms, 5 bands): from 6 s (168 irreducible k-points) to 60 s (3,162 irreducible k-points) on 4 vCPUs (Intel Xeon), summing to 84 s.", "Together these used 19 vCPU-minutes."]}}